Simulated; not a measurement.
{"step": "Si–Si + HF → Si–F + H–Si", "site": "a vacancy of O", "place": "5.9 Å into the amorphous SiO₂ from interface 1, amorphous La₂O₃ under amorphous SiO₂", "stack": "amorphous La₂O₃ on amorphous SiO₂", "series": ["the reactions of one O vacancy (at O179, a vacancy of O) in a stack of amorphous La₂O₃ on amorphous SiO₂, by the reagent", "the step Si–Si + HF → Si–F + H–Si, at the O vacancy of amorphous SiO₂ in a stack of amorphous La₂O₃ on amorphous SiO₂, by its depth at interface 1, amorphous La₂O₃ under amorphous SiO₂"], "model": "The clean cell has 195 atoms and is 11.0 × 11.0 Å in the plane. It repeats 13 Å of amorphous La₂O₃ and 13 Å of amorphous SiO₂, with no vacuum. The periodic stack has 13 Å of amorphous La₂O₃ and 13 Å of amorphous SiO₂, with two abrupt interfaces and no hydrogen. Both glasses were melted and quenched together, with walls to keep their cations from mixing, on the learned potential NEP89, and then annealed on the learned potential PET-MAD, while a restraint kept the layers from polarising along the normal. This one was chosen from 8 that r²SCAN relaxed, by their energies, gaps, built-in fields and odd coordinations. r²SCAN aged it by keeping whichever of 280 local disturbances lowered it, and relaxed its atoms and its period at a fixed area. It is one model of many possible local structures.", "method": "Plane-wave PAW DFT in our DFT code, with waves that fade out about a cutoff of 510 eV and end at 561, the one k-point (¼, ¼, ¼) and 0.01 eV of Gaussian smearing. A model of springs sketched routes for this step, with its possible partners and the sides from which they meet. A learned potential followed those, and proposed 2 routes. The meta-GGA r²SCAN took a single point at each one's top, and relaxed the ends of each, with all atoms free in a fixed lattice. It ran a climbing-image nudged elastic band of five inner images on 1 of them. The screened hybrid HSE06 then relaxed that route's ends and band again. The values in the double range-separated hybrid HISS are single points on HSE06's structures. The values in r²SCAN+rVV10 and the GGA RPBE are single points on r²SCAN's structures. The periodic images of each stage's fitted dipole are removed by this study's own model of layered dielectrics. Every functional's start, top and end were solved with a search for lower electronic states. This is one step at one site of one model, and another mechanism can be lower. The energies have no vibrations, tunnelling or temperature.", "known_errors": "Against 10 measured activation energies of H₂'s reaction with dangling bonds and of the H's loss, with zero-point terms, HSE06 was 0.35 eV off on average (16% of their size). That missed our marks, but beat predicting no change between like cases. The others' mean misses were: HISS 0.36 eV (17%), r²SCAN 0.39 eV (18%). At the Si and Ge of a channel, its barriers counted from H₂ in the gas were on average 0.33 eV too low (21%), and its energies to free an H atom 0.48 eV too high (18%). Some of the measured barriers count from H₂ dissolved in the oxide, which could move that first error by 0.1 eV (6%) either way. Those are all in Si, SiGe, SiC or SiO₂, and no other material's, passivant's or step's energy was checked. In 162 cases drawn at random, a wider search from another seed found a top over 0.1 eV lower in r²SCAN for 11, by up to 1.05 eV (65% of its barrier). In 124 cases, VASP's r²SCAN barrier on the same structures differed by 0.01 eV on average (0.9%). A site alone was relaxed once from the clean stack's structure, with no search for lower forms. ", "notes": ["In HSE06 and r²SCAN the program warned that an end may lie above its minimum, which would make the barrier from it too low."], "conventions": "The reaction energy is the end's less the start's. Each is this route's own local minimum, with the reactants or the products side by side, and their lowest form can lie well under it. Atoms keep their numbers in the clean stack, but for added ones and the site's own H, which follow those, and z runs across the layers. Each near atom is given in one periodic image, so a bond may cross the cell's edge. An IAO charge is an atom's charge in our DFT code's intrinsic atomic orbitals.", "bonds_in_HSE06": {"broken": ["Si97–Si103", "F196–H197"], "formed": ["Si97–F196", "Si103–H197"]}, "barrier_eV": {"HSE06": 1.04, "HISS": 1.13, "r²SCAN": 0.95, "r²SCAN+rVV10": 0.95, "RPBE": 0.96}, "reverse_barrier_eV": {"HSE06": 2.7, "HISS": 2.96, "r²SCAN": 2.8, "r²SCAN+rVV10": 2.79, "RPBE": 2.53}, "reaction_energy_eV": {"HSE06": -1.66, "HISS": -1.83, "r²SCAN": -1.85, "r²SCAN+rVV10": -1.84, "RPBE": -1.57}, "eV over the neutral site alone and HF in the gas": {"start": {"HSE06": -0.13, "HISS": -0.15, "r²SCAN": -0.28, "r²SCAN+rVV10": -0.41, "RPBE": 0.08}, "top": {"HSE06": 0.91, "HISS": 0.98, "r²SCAN": 0.67, "r²SCAN+rVV10": 0.54, "RPBE": 1.05}, "end": {"HSE06": -1.79, "HISS": -1.98, "r²SCAN": -2.13, "r²SCAN+rVV10": -2.25, "RPBE": -1.49}}, "agreement_of_the_functionals": {"spread_of_the_barrier": "0.18 eV, or 17% of HSE06's barrier", "all_give_the_reaction_energy_one_sign": true}, "paths": {"HSE06": {"distance_along_it_angstrom": [0.0, 2.41, 4.61, 6.3, 8.72, 10.15, 11.68], "uncorrected_energy_eV": [0.0, -0.03, -0.04, 0.06, 1.04, -1.38, -1.66], "lengths_angstrom": {"Si97–Si103": [2.44, 2.42, 2.43, 2.43, 2.77, 3.46, 3.71], "Si97–F196": [3.42, 2.86, 3.23, 3.03, 1.95, 1.59, 1.58], "Si103–H197": [4.57, 3.69, 4.45, 3.21, 1.93, 1.43, 1.44], "F196–H197": [0.93, 0.93, 0.92, 0.93, 1.09, 1.89, 2.06]}}, "r²SCAN": {"distance_along_it_angstrom": [0.0, 1.67, 2.99, 4.31, 5.9, 7.54, 9.22], "uncorrected_energy_eV": [0.0, 0.06, 0.0, 0.12, 0.95, -1.58, -1.85], "lengths_angstrom": {"Si97–Si103": [2.44, 2.43, 2.43, 2.45, 2.76, 3.53, 3.71], "Si97–F196": [3.53, 2.82, 2.84, 2.67, 1.99, 1.59, 1.58], "Si103–H197": [4.63, 3.84, 3.63, 2.89, 1.94, 1.43, 1.45], "F196–H197": [0.94, 0.93, 0.94, 0.93, 1.1, 1.92, 2.1]}}}, "hydrogen's_vibrations_in_r²SCAN": {"moving_atoms_with_all_others_held": ["H197"], "harmonic_modes_per_cm": {"start": [599, 714, 3546], "top": ["402i", 781, 1721], "end": [826, 954, 2417]}, "zero_point_energy_to_add_eV": {"barrier": {"H": -0.146, "D": -0.103}, "reverse_barrier": {"H": -0.105, "D": -0.074}, "reaction_energy": {"H": -0.041, "D": -0.029}}}, "rates": {"about": "Estimates as (kT/h) exp(−barrier/kT), with any zero-point term above, and with no entropy or tunnelling. They are for atoms that already lie as at that end, so the supply of a reactant isn't in them. A barrier under 0.15 eV has none, nor has a path with no top between its ends, or an end that is held or that lies over a dip. The isotope ratio is from the harmonic partition functions of the modes above. An error of 0.1 eV is a factor of 18 at 125 °C, and of 6 at 400 °C.", "forward at 125 °C": {"log10_per_second": {"HSE06": 1.6, "HISS": 0.5, "r²SCAN": 2.7, "r²SCAN+rVV10": 2.7, "RPBE": 2.6}, "spread_in_decades": 2.2, "rate_over_that_with_D_for_every_moving_H": 3.9}, "forward at 400 °C": {"log10_per_second": {"HSE06": 6.5, "HISS": 5.8, "r²SCAN": 7.1, "r²SCAN+rVV10": 7.1, "RPBE": 7.1}, "spread_in_decades": 1.3, "rate_over_that_with_D_for_every_moving_H": 2.4}, "reverse at 125 °C": {"log10_per_second": {"HSE06": -19.9, "HISS": -23.2, "r²SCAN": -21.2, "r²SCAN+rVV10": -21.1, "RPBE": -17.8}, "spread_in_decades": 5.4, "rate_over_that_with_D_for_every_moving_H": 2.6}, "reverse at 400 °C": {"log10_per_second": {"HSE06": -6.3, "HISS": -8.2, "r²SCAN": -7.0, "r²SCAN+rVV10": -7.0, "RPBE": -5.0}, "spread_in_decades": 3.2, "rate_over_that_with_D_for_every_moving_H": 1.9}}, "electrons_in_HSE06": {"gap of amorphous La₂O₃, eV": 4.72, "start": {"iao_charges": {"F196": -0.52, "H197": 0.47, "Si97": 1.4, "Si103": 1.38}, "localised orbitals over the valence edge of amorphous La₂O₃": [{"eV": -0.89, "spin": "both", "filling": 1.0, "largest_shares": {"Si97": 0.22, "Si103": 0.22, "O135": 0.08, "O163": 0.07}}]}, "top": {"iao_charges": {"F196": -0.48, "H197": 0.26, "Si97": 1.62, "Si103": 1.34}, "localised orbitals over the valence edge of amorphous La₂O₃": [{"eV": -0.54, "spin": "both", "filling": 1.0, "largest_shares": {"H197": 0.21, "Si103": 0.17, "F196": 0.15, "Si97": 0.08}}, {"eV": 5.75, "spin": "both", "filling": 0.0, "largest_shares": {"Si97": 0.1, "H197": 0.09, "Si103": 0.05, "O163": 0.03}}]}, "end": {"iao_charges": {"F196": -0.54, "H197": -0.17, "Si97": 1.92, "Si103": 1.56}, "localised orbitals over the valence edge of amorphous La₂O₃": [{"eV": -1.82, "spin": "both", "filling": 1.0, "largest_shares": {"H197": 0.16, "O77": 0.08, "O135": 0.05, "Si103": 0.03}}]}}, "ends_in_HSE06": {"start": [{"atom": "F196", "bonds_angstrom": {"H197": 0.935}}, {"atom": "H197", "bonds_angstrom": {"F196": 0.935}}, {"atom": "Si97", "bonds_angstrom": {"O147": 1.632, "O90": 1.64, "O163": 1.644, "Si103": 2.435}, "bond_angles_degrees": [93.4, 100.7, 109.3, 109.6, 111.1, 129.2]}, {"atom": "Si103", "bonds_angstrom": {"O77": 1.641, "O135": 1.643, "O127": 1.647, "Si97": 2.435}, "bond_angles_degrees": [92.7, 107.1, 107.2, 109.7, 117.0, 121.2]}], "end": [{"atom": "F196", "bonds_angstrom": {"Si97": 1.578}}, {"atom": "H197", "bonds_angstrom": {"Si103": 1.443}}, {"atom": "Si97", "bonds_angstrom": {"F196": 1.578, "O163": 1.609, "O90": 1.611, "O147": 1.618}, "bond_angles_degrees": [102.4, 104.7, 105.3, 109.2, 117.2, 118.6]}, {"atom": "Si103", "bonds_angstrom": {"H197": 1.443, "O135": 1.628, "O77": 1.631, "O127": 1.636}, "bond_angles_degrees": [104.9, 109.3, 110.4, 110.4, 110.8, 110.9]}]}, "near_atoms_in_HSE06_angstrom": {"start": {"H197": [-1.17, 1.58, 2.42], "F196": [-0.79, 2.06, 1.72], "Si97": [-1.74, -0.53, -0.31], "Si103": [0.41, -1.67, -0.38], "O147": [-2.24, -0.42, 1.24], "O77": [1.61, -1.17, -1.39], "O127": [1.11, -2.03, 1.07], "O149": [2.85, 0.23, 0.31], "O90": [-2.26, 0.75, -1.19], "O163": [-2.52, -1.76, -1.06], "O135": [-0.24, -3.03, -1.03], "Si123": [3.11, -0.74, -0.97], "O173": [2.3, 1.69, 2.58], "Si116": [-1.84, -3.22, -1.19], "Si117": [-2.62, -0.62, 2.78], "O162": [-1.85, -0.29, -3.53], "Si113": [-2.82, 0.74, -2.74], "O155": [-1.98, 0.62, 3.62], "Si100": [1.84, -3.22, 1.93], "O65": [1.23, 4.05, 2.04], "O78": [0.63, 0.07, -4.51], "O165": [-0.2, -2.36, -3.9], "O152": [-2.37, -3.98, 0.13], "Si110": [-0.67, -0.91, -4.48], "O130": [4.01, -2.03, -0.64], "Si105": [2.17, 3.25, 3.08], "O129": [0.75, -4.38, 2.06], "O144": [3.14, -3.76, 1.11], "O192": [-1.14, 4.95, 1.09], "Si95": [0.07, 5.16, 2.17], "Si114": [-1.88, 1.32, 5.11], "O138": [-1.21, 2.77, 4.81]}, "top, those over 0.1 Å from the start": {"H197": [0.0, 0.0, 0.0], "F196": [-0.46, 0.97, 0.22], "Si97": [-1.8, -0.36, -0.26], "Si103": [0.55, -1.81, -0.37], "O77": [1.78, -1.44, -1.41], "O127": [1.2, -2.17, 1.09], "O90": [-2.48, 0.77, -1.22], "O163": [-2.39, -1.7, -1.03], "Si123": [3.2, -0.81, -0.97], "Si113": [-2.9, 0.75, -2.8], "Si100": [1.95, -3.33, 1.96], "O65": [1.15, 3.87, 2.06], "O130": [4.21, -1.98, -0.52], "Si105": [2.16, 3.15, 3.1], "O129": [0.89, -4.53, 2.08], "O144": [3.25, -3.82, 1.12]}, "end, those over 0.1 Å from the start": {"H197": [0.32, -0.77, -0.73], "F196": [-0.91, 0.55, 0.26], "Si97": [-2.25, -0.21, -0.11], "Si103": [0.92, -2.07, -0.56], "O147": [-2.95, -0.41, 1.33], "O77": [2.31, -2.01, -1.42], "O127": [1.24, -2.32, 1.02], "O149": [2.88, 0.01, 0.15], "O90": [-2.97, 0.75, -1.19], "O163": [-2.11, -1.63, -0.84], "O135": [-0.07, -3.23, -1.14], "Si123": [3.49, -1.0, -0.98], "O173": [2.34, 1.45, 2.51], "Si116": [-1.69, -3.17, -1.11], "Si117": [-2.86, -0.58, 2.94], "O162": [-1.9, -0.18, -3.42], "Si113": [-3.02, 0.82, -2.82], "Si100": [2.03, -3.41, 1.93], "O65": [1.22, 3.73, 2.0], "O78": [0.55, 0.19, -4.46], "O165": [-0.24, -2.25, -3.84], "O152": [-2.19, -3.97, 0.19], "Si110": [-0.75, -0.8, -4.41], "O130": [4.68, -1.92, -0.39], "Si105": [2.23, 3.0, 3.04], "O129": [1.06, -4.68, 2.03], "O144": [3.39, -3.77, 1.11], "O192": [-1.0, 4.86, 1.05], "Si95": [0.2, 4.97, 2.15], "O138": [-1.1, 2.7, 4.85]}}, "run_times": ["r²SCAN relaxation in our DFT code (195 atoms): 94 s on 16 vCPUs (AMD EPYC).", "r²SCAN single point with a search for lower states in our DFT code, 5 runs (194 to 196 atoms): 114 to 158 s each on 16 vCPUs (AMD EPYC).", "sketches of the reaction's routes from a model of springs, 2 runs: 3 to 4 s each on 2 vCPUs (AMD EPYC).", "searches for saddles and their ends with a learned potential, and not DFT, 2 runs (196 atoms): 55 to 56 s each on one shared H100.", "r²SCAN single point in our DFT code, 6 runs (196 atoms): 46 to 167 s each on 16 vCPUs (AMD EPYC, Intel Xeon).", "r²SCAN relaxation of a reaction's end in our DFT code, 13 runs (194 to 196 atoms): 100 to 532 s each on 16 vCPUs (AMD EPYC, AMD EPYC 9755, Intel Xeon, Intel Xeon 6975P-C).", "r²SCAN elastic band in our DFT code, 3 runs (196 atoms): 965 to 3,462 s each on 16 vCPUs (AMD EPYC, Intel Xeon).", "HSE06 relaxation in our DFT code (195 atoms): 438 s on 16 vCPUs (AMD EPYC).", "HSE06 single point with a search for lower states in our DFT code (195 atoms): 28 s on one H200.", "HSE06 relaxation of a reaction's end in our DFT code, 3 runs (194 to 196 atoms): 305 to 588 s each on 16 vCPUs (AMD EPYC, AMD EPYC 9755).", "HSE06 elastic band in our DFT code (196 atoms): 3,794 s on 32 vCPUs (Intel Xeon).", "HSE06 single point with a search for lower states in our DFT code, 3 runs (196 atoms): 31 to 33 s each on one H100.", "HSE06 single point with a search for lower states in our DFT code (194 atoms): 517 s on 32 vCPUs (AMD EPYC).", "HISS single point with a search for lower states in our DFT code, 3 runs (196 atoms): 45 to 46 s each on one H100.", "HISS single point with a search for lower states in our DFT code (195 atoms): 43 s on one H200.", "HISS single point with a search for lower states in our DFT code (194 atoms): 703 s on 32 vCPUs (Intel Xeon).", "RPBE single point with a search for lower states in our DFT code, 5 runs (194 to 196 atoms): 97 to 265 s each on 16 vCPUs (AMD EPYC, Intel Xeon, Intel Xeon 6975P-C).", "r²SCAN+rVV10 single point with a search for lower states in our DFT code, 5 runs (194 to 196 atoms): 113 to 332 s each on 16 vCPUs (AMD EPYC, AMD EPYC 9755, Intel Xeon).", "r²SCAN displacements of hydrogen in our DFT code, 3 runs (196 atoms): 174 to 303 s each on 16 vCPUs (AMD EPYC, Intel Xeon).", "search of the reaction's routes with the learned potential PET-MAD (196 atoms): 713 s on 16 vCPUs (Intel Xeon)."]}